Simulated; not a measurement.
{"formula": "Al2TeSe4", "space_group": "I4/m", "property": "surface energy and band edges", "of": {"face": "(1 0 0)", "termination": "2 Se, with Al2Te at 1.28 Å beneath it as cut"}, "method": {"name": "r²SCAN+rVV10 on a slab, with HSE06 for the band edges that are marked so", "program": "dft", "known_error": "In our tests on ten faces, ionisation energies were on average 0.4 eV off in HSE06 and 0.8 in r²SCAN, and up to 1.1 and 1.7 too low (MgO), and seven faces' affinities 0.3 and 0.4 eV off on average, and up to 0.9 and 1.2; the surface energy is untested."}, "notes": ["The band edges are the crystal's own, and leave out the face's states in the gap.", "The cut breaks 4.2 Te–Se (2.83 Å) bonds per nm², for the two new faces together.", "The slab is bare and stoichiometric. A learned potential (PET-OMat) chose its cut and starting positions, from which r²SCAN+rVV10 relaxed it, with its middle held. A reconstruction may have been missed.", "The remaining notes are on the crystal's structure and ground state.", "The gap in r²SCAN+rVV10 is typically 20 to 30% too narrow, by our tests.", "With spin–orbit coupling a gap in r²SCAN+rVV10 is usually too narrow, so it needn't be nearer the real one than the gap without."], "structure": {"cell": {"a": 7.548, "c": 6.352}, "sites": [["Al", "4d", 0, 0.5, 0.25], ["Te", "2a", 0, 0, 0], ["Se", "8h", 0.1731, 0.3332, 0]], "relaxed_in": "r²SCAN+rVV10", "starting_structure": "a calculated one, made by putting other elements into a structure from the Materials Project or the Crystallography Open Database and relaxing it with the learned potential PET-OMat", "slab": {"atoms": 42, "thickness_A": 22.6, "surface_cell": {"a": 6.35, "b": 7.55, "gamma": 90.0}}}, "values": {"surface_energy_J_per_m2": 0.36, "ionisation_energy_eV": 6.19, "electron_affinity_eV": 4.5, "ionisation_energy_hse06_eV": 6.51, "electron_affinity_hse06_eV": 4.31, "gap_at_face_eV": 1.39, "filled_surface_states_above_valence_top_eV": 0.1, "empty_surface_states_below_conduction_bottom_eV": 0.2, "tensile_surface_stress_averaged_over_directions_N_per_m": 0.2, "outer_atoms_move_out_from_slab_middle_A": {"Se": {"least": -0.07, "greatest": 0.11}}}, "ground_state": {"method": "r²SCAN+rVV10", "program": "dft", "energy_above_hull_meV_per_atom": 0, "magnetic_order": "none"}, "notes_on_the_results": {"notes": ["The values leave out spin–orbit coupling, which takes the crystal's gap from 1.69 to 1.58 eV, and can move both band edges."]}, "run_times": {"this_property": ["The learned potential PET-OMat, first guess at the structure, which DFT may not use (7 atoms): 9 s on 4 vCPUs (AMD EPYC).", "The learned potential PET-OMat, screening and relaxations of candidate slabs, 3 runs (at most 128 atoms): from 46 s (1 face) to 3.2 min (13 faces) on 16 vCPUs (Intel Xeon), summing to 4.9 min.", "r²SCAN+rVV10 relaxation in a fixed cell, 3 runs (cell with vacuum): from 43 s (28 atoms, 9 k-points, 6 steps) to 1.8 min (42 atoms, 6 k-points, 7 steps) on 4 vCPUs, summing to 4.3 min.", "r²SCAN+rVV10 relaxation in a fixed cell, 3 runs (cell with vacuum, 5 steps): from 14 s (35 atoms, 9 k-points) to 30 s (42 atoms, 9 k-points) on 16 vCPUs, summing to 64 s.", "r²SCAN+rVV10 single point, 8 runs: from 7 s (7 atoms, 80 k-points) to 2.7 min (21 atoms, 16 k-points, cell with vacuum) on 4 vCPUs, summing to 6.5 min.", "r²SCAN+rVV10 single point, 4 runs (cell with vacuum): from 9 s (42 atoms, 4 k-points) to 31 s (56 atoms, 8 k-points) on 16 vCPUs, summing to 87 s.", "r²SCAN+rVV10 single point with band energies, 3 runs (cell with vacuum): from 22 s (42 atoms, 12 k-points, bands at 16 k-points) to 85 s (56 atoms, 8 k-points, bands at 14 k-points) on 16 vCPUs, summing to 2.2 min.", "r²SCAN+rVV10 single point with band energies (7 atoms, 45 k-points, bands at 1 k-point): 7 s on 4 vCPUs (Intel Xeon).", "HSE06 single point with band energies (7 atoms, 45 k-points, bands at 5 k-points): 6 s on 16 vCPUs (AMD EPYC).", "HSE06 single point, 3 runs (4 k-points, cell with vacuum): from 12 s (21 atoms) to 41 s (42 atoms) on 16 vCPUs, summing to 85 s.", "Together these used 3.7 vCPU-hours.", "These runs were for 3 cuts of its faces together."]}}